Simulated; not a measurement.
{"formula": "Ba2CuO2F", "space_group": "R-3m", "property": "refractive index and optical absorption", "method": {"name": "r²SCAN by independent particles, moved to HSE06's gap, without excitons, local fields, phonons or spin–orbit coupling", "program": "dft", "known_error": "In our tests on 54 crystals with direct gaps over 1.2 eV, it missed the refractive index measured below the gap by 3% on average, while Abbe numbers were about a quarter too high, and absorption near the edge was often only half the measured."}, "notes": ["The onsets share the error of HSE06's gap. In our tests on 80 compounds of Cu or Ag, HSE06 missed the measured gap by 0.35 eV on average, and was usually too narrow.", "Coordinates of k are in the reciprocal axes of the conventional cell.", "The remaining notes are on the crystal's structure and ground state.", "r²SCAN binds monovalent Cu in oxides too weakly against divalent Cu and the metal, by about 0.1 eV for each Cu atom in our test against measurement. So it makes Cu₂O unstable against CuO and Cu, though the real one is stable.", "r²SCAN puts Cu's and Ag's filled d levels too high, so such a compound's gap is typically 0.8 to 1.5 eV too narrow, and can close."], "values": {"refractive_index_at_long_wavelengths": 1.82, "electronic_permittivity": 3.31, "refractive_index_at_589_nm": 1.87, "refractive_index_at_589_nm_by_polarisation": {"across c": 1.9, "along c": 1.81}, "birefringence_at_long_wavelengths": 0.077, "birefringence_at_589_nm": 0.095, "abbe_number": 21, "onset_of_direct_absorption_at_1_per_μm_eV": 3.91, "onset_above_band_gap_eV": 0.06, "onset_of_direct_absorption_at_10_per_μm_eV": 4.14, "direct_absorption_at_589_nm_per_μm": 0, "efficiency_of_an_ideal_solar_cell_0.5_μm_thick_by_direct_absorption_percent": 0.1}, "structure": {"cell": {"a": 4.224, "c": 25.057}, "sites": [["Ba", "6c", 0, 0, 0.2329], ["Cu", "3a", 0, 0, 0], ["O", "6c", 0, 0, 0.0714], ["F", "3b", 0, 0, 0.5]], "relaxed_in": "r²SCAN", "starting_structure": "a calculated one, made by putting other elements into a structure from the Materials Project or the Crystallography Open Database and relaxing it with the learned potential PET-OMat"}, "ground_state": {"method": "r²SCAN", "program": "dft", "energy_above_hull_meV_per_atom": 23, "magnetic_order": "none"}, "notes_on_the_results": {"notes": ["Every transition is moved up by 1.32 eV, which makes the least direct gap 3.86 eV, as in HSE06. That is also its band gap, to within 0.02 eV.", "The transition across r²SCAN's least direct gap, at the zone-boundary point k = (0, 0.5, 1), is weak: its Kane energy 2|p|²/m is 0.05 eV, as a mean over polarisations (0.08 across c and 0.00 along c). The first transition at that point whose mean Kane energy is 1 eV or more lies 0.74 eV higher.", "Some polarisation reaches 1 per μm at 3.88 eV, and at 3.97 eV all of them do, a spread of 0.09 eV. By axis, it is first reached at 3.88 eV across c and 3.97 eV along c.", "Up to 11 eV, the mean ε₂, smoothed, has 5 peaks, of which the lowest in energy and the most prominent are 1.1 at 4.2 eV, 4.2 at 4.9 eV, 3.6 at 7.0 eV and 3.4 at 8.9 eV."]}, "run_times": {"this_property": ["HSE06 single point with band energies (6 atoms, 100 k-points, bands at 3 k-points): 14 s on 16 vCPUs (AMD EPYC).", "r²SCAN single point with independent-particle optics, 2 runs (6 atoms, 196 k-points): 9 s (1 k-point for the optics, 22 empty bands) and 3.6 min (36 empty bands) on 4 vCPUs (AMD EPYC).", "Together these used 19 vCPU-minutes."]}}